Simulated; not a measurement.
{"formula": "Ca2Ag2US6", "space_group": "C2/m", "property": "Bader charges", "method": {"name": "r²SCAN+rVV10, with Bader's analysis of the density", "program": "our DFT code", "known_error": "In our tests on over 100 crystals, our DFT code's and VASP's mean charges of an element differed by 0.01 e in the median, and by about 0.3 e at most, in perchlorates, where our DFT code's match a calculation with all the electrons."}, "notes": ["A Bader charge is not an oxidation state: in a salt it's usually smaller, and in an alloy it also counts how the atoms share the space.", "Our own script averages the atoms' charges, and gives any maximum of the density on a bond between two like atoms of a non-metal or metalloid to those atoms.", "The values leave out spin–orbit coupling.", "The remaining notes are on the crystal's structure and ground state.", "r²SCAN+rVV10 puts Cu's and Ag's filled d levels too high, so such a compound's gap is typically 0.6 to 1.1 eV too narrow, and can close.", "With spin–orbit coupling a gap in r²SCAN+rVV10 is usually too narrow, so it needn't be nearer the real one than the gap without."], "values": {"mean_charges_e": {"Ag": 0.46, "Ca": 1.52, "U": 2.17, "S": -1.02}, "mean_basin_volumes_Å3": {"Ag": 19.9, "Ca": 13.3, "U": 17.2, "S": 29.3}}, "structure": {"cell": {"a": 7.019, "b": 12.079, "c": 6.309, "beta": 103.18}, "sites": [["Ag", "4g", 0, 0.1276, 0], ["Ca", "4h", 0, 0.3321, 0.5], ["U", "2c", 0, 0, 0.5], ["S", "4i", 0.262, 0, 0.2759], ["S", "8j", 0.2043, 0.1547, 0.732]], "relaxed_in": "r²SCAN+rVV10", "starting_structure": "a calculated one from the Alexandria database"}, "ground_state": {"method": "r²SCAN+rVV10", "program": "our DFT code", "energy_above_hull_meV_per_atom": 63, "magnetic_order": "none"}, "run_times": {"this_property": ["Our DFT code, r²SCAN+rVV10 single point with Bader charges (11 atoms, 135 k-points): 7 s on 16 vCPUs (AMD EPYC)."]}}